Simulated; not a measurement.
{"formula": "YAuGeTe3", "space_group": "P2_1/m", "property": "refractive index and optical absorption", "method": {"name": "r²SCAN+rVV10 by independent particles, moved to HSE06's gap, without excitons, local fields, phonons or spin–orbit coupling", "program": "dft", "known_error": "In our tests on 54 crystals with direct gaps over 1.2 eV, it missed the refractive index measured below the gap by 3% on average, while Abbe numbers were about a quarter too high, and absorption near the edge was often only half the measured."}, "notes": ["If p, d or f levels of Au and Te form a band edge, spin–orbit coupling mixes them, which can shrink the spread between polarisations.", "The remaining notes are on the crystal's structure and ground state.", "Without spin–orbit coupling, a narrow gap in r²SCAN+rVV10 of a compound of Sb, Te, Hg or Tl can be too wide as well as too narrow.", "With spin–orbit coupling a gap in r²SCAN+rVV10 is usually too narrow, so it needn't be nearer the real one than the gap without."], "caution": "Some of these results are doubtful; see the notes after them.", "values": {"refractive_index_at_long_wavelengths": 3.84, "electronic_permittivity": 14.8, "refractive_index_at_589_nm": 4.87, "refractive_index_at_589_nm_by_polarisation": {"at 48° from a": 4.24, "along b": 5.09, "at 32° from c": 5.32}, "birefringence_at_long_wavelengths": 0.687, "birefringence_at_589_nm": 1.083, "abbe_number": null, "onset_of_direct_absorption_at_1_per_μm_eV": 1.07, "onset_above_band_gap_eV": 0.18, "onset_of_direct_absorption_at_10_per_μm_eV": 1.7, "direct_absorption_at_589_nm_per_μm": 32, "efficiency_of_an_ideal_solar_cell_0.5_μm_thick_by_direct_absorption_percent": 24.1}, "structure": {"cell": {"a": 8.353, "b": 4.267, "c": 10.179, "beta": 105.97}, "sites": [["Y", "2e", 0.231, 0.25, 0.178], ["Au", "2e", 0.628, 0.25, 0.5966], ["Ge", "2e", 0.8696, 0.25, 0.3054], ["Te", "2e", 0.0648, 0.25, 0.864], ["Te", "2e", 0.1976, 0.25, 0.4802], ["Te", "2e", 0.5215, 0.25, 0.8255]], "relaxed_in": "r²SCAN+rVV10", "starting_structure": "a calculated one from the Open Quantum Materials Database"}, "ground_state": {"method": "r²SCAN+rVV10", "program": "dft", "energy_above_hull_meV_per_atom": 113, "magnetic_order": "none"}, "notes_on_the_results": {"notes": ["Every transition is moved up by 0.39 eV, which makes the least direct gap 1.04 eV, as in HSE06. The band gap in HSE06 is 0.89 eV, and without phonons nothing is absorbed between the two.", "The transition across r²SCAN+rVV10's least direct gap, at Γ, is allowed: its Kane energy 2|p|²/m is 1.13 eV, as a mean over polarisations.", "Some polarisation reaches 1 per μm at 1.04 eV, and at 1.29 eV all of them do, a spread of 0.25 eV. The first polarisation lies along b and the last at 24° from c, 90° apart.", "Up to 8 eV, the mean ε₂, smoothed by 0.1 eV, has a peak of 21 at 2.8 eV.", "Light of 589 nm lies above the direct gap, so the index there is the real part of a complex one, which we haven't tested and which can change fast with the wavelength. The mean index doesn't rise from 656 nm to 486, where it is 4.89 and 4.51, so it has no Abbe number.", "Sunlight (AM1.5G) offers 52.1 mA/cm² above the band gap of 0.89 eV, of which a film 500 nm thick on a mirror, with no reflection at its front, absorbs 43.5 by direct transitions. With only the radiative loss of a perfect absorber with that gap, a film's efficiency would be 24.1%.", "Spin–orbit coupling, which is left out, narrows the least direct gap by 0.21 eV, and may move the onsets by as much.", "The onsets share the error of HSE06's gap. In our tests on 27 semiconductors to which it gave under 1 eV, HSE06 missed the measured gap by 0.2 eV on average."]}, "run_times": {"this_property": ["HSE06 single point with band energies (12 atoms, 48 k-points, bands at 7 k-points): 43 s on 16 vCPUs (AMD EPYC).", "r²SCAN+rVV10 single point with independent-particle optics (12 atoms, 96 k-points, 48-point k-mesh for the optics, 164 bands, k·p interpolation between the k-points): 39 s on 16 vCPUs (AMD EPYC).", "r²SCAN+rVV10 single point with independent-particle optics (12 atoms, 96 k-points, 1 k-point for the optics, 30 empty bands): 19 s on 16 vCPUs (AMD EPYC).", "Together these used 27 vCPU-minutes."]}}